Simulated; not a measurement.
{"formula": "Sr2Pd3Ga9", "space_group": "C2/c", "property": "plasma frequency and Fermi velocity", "method": {"name": "r²SCAN", "program": "The DFT code and BoltzTraP2 26.3.1", "known_error": "In our tests on 28 metals, its plasma frequencies missed the measured ones by 13% in the median and were mostly too high, most of all in the magnets Fe and FeSn, at 1.7 and 2.6 times the measured."}, "notes": ["BoltzTraP2 interpolated the bands from 2307 irreducible k-points. The sums over the Fermi surface are at 300 K, without spin–orbit coupling. The plasma frequency is Drude's, unscreened. All electrons are taken to have one mean free path λ, which isn't calculated. Correlations that make electrons heavier are left out."], "structure": {"cell": {"a": 13.419, "b": 7.713, "c": 10.751, "beta": 114.66}, "sites": [["Sr", "8f", 0.1674, 0.0834, 0.2504], ["Pd", "4c", 0.25, 0.25, 0], ["Pd", "8f", 0.0836, 0.2469, 0.5], ["Ga", "4e", 0, 0.3815, 0.25], ["Ga", "8f", 0.0589, 0.0894, 0.9253], ["Ga", "8f", 0.1005, 0.3183, 0.7486], ["Ga", "8f", 0.1022, 0.4179, 0.061], ["Ga", "8f", 0.2215, 0.42, 0.4249]], "relaxed_in": "r²SCAN", "starting_structure": "a calculated one from the Alexandria database"}, "values": {"plasma_frequency_eV": 3.31, "rms_fermi_velocity_1e5_m_per_s": 6.41, "resistivity_times_mean_free_path_1e-16_ohm_m2": 30.4, "lowest_plasma_frequency_eV": 2.72, "highest_plasma_frequency_eV": 3.59, "resistivity_times_mean_free_path_along_best_axis_1e-16_ohm_m2": 26.0, "resistivity_times_mean_free_path_along_worst_axis_1e-16_ohm_m2": 43.1}, "ground_state": {"method": "r²SCAN", "program": "dft", "energy_above_hull_meV_per_atom": 44, "magnetic_order": "none"}, "notes_on_the_results": {"notes": ["The plasma frequency is 3.59 eV at 5° from a, 3.55 along b and 2.72 at 5° from the normal to the ab plane, with a root mean square of 3.31. On their own k-mesh, these sums have 0.18 states per eV and atom at the Fermi level.", "The resistivity times λ is 26.0 × 10⁻¹⁶ Ω m² at 6° from a, 27.1 along b and 43.1 at 6° from the normal to the ab plane, with a harmonic mean of 30.4."]}, "run_times": {"this_property": ["r²SCAN single point with band energies, 12 runs (28 atoms, 100 k-points): from 24 s (bands at 44 k-points) to 3.8 min (bands at 769 k-points) on 16 vCPUs, summing to 27 min.", "BoltzTraP2, band interpolation and Boltzmann transport, 5 runs (28 atoms): from 3 s (8 bands, 44 irreducible k-points) to 25 s (10 bands, 2,307 irreducible k-points) on 4 vCPUs (Intel Xeon), summing to 42 s.", "Together these used 7.3 vCPU-hours."]}}